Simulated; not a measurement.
{"formula": "Na2Mg2WO6", "space_group": "C2/m", "property": "spin–orbit splittings at the band edges", "method": {"name": "r²SCAN with spin–orbit coupling", "program": "dft", "known_error": "In our tests on 11 semiconductors with no atom heavier than tellurium, r²SCAN's split-off energies were typically 5% under the measured ones (in Carrier and Wei, arXiv:cond-mat/0403409), while its gaps are usually too narrow, and its spin splittings have had only one test against measurement (Sakano et al., arXiv:1205.3005)."}, "notes": ["The bands, and so the gap, were made self-consistent with spin–orbit coupling, with no atom moved.", "The crystal has an inversion, which with time reversal keeps every level twofold, so no band's spins are split.", "Coordinates of k are in the reciprocal axes of the conventional cell.", "The remaining notes are on the crystal's structure and ground state.", "In a wide-gap oxide of Ti, V, Nb, Ta, Mo or W, the gap in r²SCAN is typically 0 to 15% below the measured edge of absorption, by our tests."], "structure": {"cell": {"a": 5.29, "b": 8.944, "c": 5.755, "beta": 109.2}, "sites": [["Na", "4g", 0, 0.1751, 0], ["Mg", "4h", 0, 0.3362, 0.5], ["W", "2c", 0, 0, 0.5], ["O", "4i", 0.2376, 0, 0.3081], ["O", "8j", 0.2191, 0.1577, 0.6948]], "relaxed_in": "r²SCAN", "starting_structure": "a calculated one from the Alexandria database"}, "values": {"r²SCAN_gap_without_the_coupling_eV": 3.71, "r²SCAN_gap_with_the_coupling_eV": 3.64, "valence_top_at": "zone-boundary point k = (0, 1, 0)", "conduction_bottom_at": "Γ", "valence_spin_splitting_meV": 0, "valence_spin_splitting_coefficient_α_eV_Å": 0, "conduction_spin_splitting_meV": 0, "conduction_spin_splitting_coefficient_α_eV_Å": 0}, "ground_state": {"method": "r²SCAN", "program": "dft", "energy_above_hull_meV_per_atom": 74, "magnetic_order": "none"}, "notes_on_the_results": {"notes": ["Without the coupling, neither edge is a threefold level that lies clear of the other bands, so no split-off energy is given."]}, "run_times": {"this_property": ["r²SCAN+SOC single point with band energies (11 atoms, 84 k-points, with a search for the band edges over many further k-points): 17 s on 16 vCPUs (Intel Xeon)."]}}